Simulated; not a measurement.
{"formula": "C18H6F18N2", "space_group": "P-1", "property": "Bader charges", "method": {"name": "r²SCAN+rVV10, with Bader's analysis of the density", "program": "our DFT code", "known_error": "In our tests on over 100 crystals, our DFT code's and VASP's mean charges of an element differed by 0.01 e in the median, and by about 0.3 e at most, in perchlorates, where our DFT code's match a calculation with all the electrons."}, "notes": ["Sites are numbered by element in the order of the structure's list, and are given only where an element's atoms differ by 0.05 e or more.", "A Bader charge is not an oxidation state: in a salt it's usually smaller, and in an alloy it also counts how the atoms share the space.", "Our own script averages the atoms' charges, and gives any maximum of the density on a bond between two like atoms of a non-metal or metalloid to those atoms.", "The remaining notes are on the crystal's structure and ground state.", "In a crystal of molecules, the gap in r²SCAN+rVV10 was typically 35 to 45% narrower than by G₀W₀ in our tests."], "structure": {"cell": {"a": 4.883, "b": 5.146, "c": 18.277, "alpha": 84.16, "beta": 86.94, "gamma": 92.07}, "sites": [["C", "2i", 0.0072, 0.4175, 0.3649], ["C", "2i", 0.0348, 0.748, 0.5703], ["C", "2i", 0.138, 0.1995, 0.7178], ["C", "2i", 0.1698, 0.3787, 0.6472], ["C", "2i", 0.2041, 0.3421, 0.7862], ["C", "2i", 0.197, 0.3055, 0.9291], ["C", "2i", 0.232, 0.161, 0.8588], ["C", "2i", 0.3744, 0.344, 0.5941], ["C", "2i", 0.3953, 0.5168, 0.5297], ["H", "2i", 0.0961, 0.0878, 0.4411], ["H", "2i", 0.1712, 0.3852, 0.3251], ["H", "2i", 0.5153, 0.1874, 0.6011], ["N", "2i", 0.2308, 0.7179, 0.5187], ["F", "2i", -0.0036, 0.4903, 0.2028], ["F", "2i", 0.0402, 0.9646, 0.8645], ["F", "2i", 0.0635, 0.6325, 0.0598], ["F", "2i", 0.1247, 0.9006, 0.2721], ["F", "2i", 0.2672, 0.149, 0.987], ["F", "2i", 0.3066, -0.0038, 0.7163], ["F", "2i", 0.358, 0.5224, 0.9226], ["F", "2i", 0.4436, 0.4813, 0.7707], ["F", "2i", 0.4821, 0.0604, 0.8574]], "relaxed_in": "r²SCAN+rVV10", "starting_structure": "a measured one from the Crystallography Open Database"}, "values": {"mean_charges_e": {"C": 0.77, "H": 0.11, "N": -1.28, "F": -0.66}, "charges_of_unlike_sites_e": {"C1": -0.01, "C2": 0.57, "C3": 1.23, "C4": -0.03, "C5": 1.27, "C6": 1.97, "C7": 1.31, "C8": 0.0, "C9": 0.58}, "mean_basin_volumes_Å3": {"C": 7.0, "H": 6.0, "N": 15.3, "F": 14.2}}, "ground_state": {"method": "r²SCAN+rVV10", "program": "our DFT code", "energy_above_hull_meV_per_atom": 229, "magnetic_order": "none"}, "notes_on_the_results": {"notes": ["The remaining notes are on the crystal's structure and ground state.", "Its volume ends 6% smaller than in the measured structure from which it began. The calculation leaves out thermal and zero-point expansion."]}, "run_times": {"this_property": ["Our DFT code, r²SCAN+rVV10 single point with Bader charges (44 atoms, 98 k-points): 43 s on 16 vCPUs (Intel Xeon)."]}}